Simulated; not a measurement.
{"formula": "BaSn3S6", "space_group": "P2_1/m", "property": "lattice thermal conductivity", "of": {"temperature_K": 300}, "method": {"name": "the phonons' Boltzmann equation with three-phonon, four-phonon and isotope scattering, and wave-like tunnelling between branches, on forces from r²SCAN+rVV10", "program": "The DFT code, phono3py 4.13 and FourPhonon 1.3, with our own scripts for the force constants", "known_error": "In our test of r²SCAN near 300 K on 7 crystals with such strongly damped phonons, it was typically a factor of 1.4 from the measured value, and mostly too low."}, "notes": ["The crystal is taken as perfectly ordered, and any mixing of its elements on one kind of site, as in a solid solution, would usually lower the conductivity, and greatly if their masses differ widely.", "The conductivity is a mean over directions, for the perfect lattice as it is at 0 K, whether or not that survives to this temperature.", "The force constants were fitted to the forces in 70 randomly displaced supercells, with Born charges found by perturbation theory with r²SCAN.", "The strongest bonds set the cubic forces' share, which says little of a loosely held atom.", "The carriers' medians are weighted by the heat that each mode carries, and that of the free path needn't be the product of the other two. These medians follow whichever modes still carry the heat, so more scattering can raise them.", "Branches are counted from the lowest at each wavevector.", "The phonons' mesh has 325 wavevectors, and a listed mode's share of the heat is that of all its equivalent wavevectors together. The modes nearest Γ also stand for the longer waves that the mesh misses, so their shares, and those of the lowest frequencies, depend on the mesh.", "Tunnelling between branches is in the conductivity, and is left out of the shares of the heat and of the medians.", "An element's sites are numbered in the order in which the structure lists them.", "Wavevectors q are in the reciprocal axes of the conventional cell.", "The values leave out spin–orbit coupling."], "caution": "Some of these results are doubtful; see the notes after them.", "structure": {"cell": {"a": 11.617, "b": 3.894, "c": 11.729, "beta": 112.77}, "sites": [["Ba", "2e", 0.1353, 0.25, 0.3906], ["Sn", "2e", 0.2324, 0.25, 0.7704], ["Sn", "2e", 0.471, 0.25, 0.3415], ["Sn", "2e", 0.8558, 0.25, 0.9909], ["S", "2e", 0.0384, 0.25, 0.8111], ["S", "2e", 0.2573, 0.25, 0.1775], ["S", "2e", 0.4464, 0.25, 0.7447], ["S", "2e", 0.6306, 0.25, 0.5591], ["S", "2e", 0.6751, 0.25, 0.0732], ["S", "2e", 0.8547, 0.25, 0.3921]], "relaxed_in": "r²SCAN+rVV10", "starting_structure": "a calculated one from the Alexandria database"}, "values": {"conductivity_W_per_m_K": 1.3, "conductivity_by_axis_W_per_m_K": {"a": 1.0, "b": 1.7, "c": 1.2}, "principal_conductivities_W_per_m_K": [0.96, 1.2, 1.7], "isotopically_pure_conductivity_W_per_m_K": 1.3, "conductivity_in_100_nm_grains_W_per_m_K": 0.96, "conductivity_by_axis_within_one_100_nm_grain_W_per_m_K": {"a": 0.67, "b": 1.4, "c": 0.79}, "frequency_below_which_heat_is_carried_in_100_nm_grains_cm-1": {"50%": 41, "90%": 118}, "percent_of_heat_by_the_lowest_three_branches_in_100_nm_grains": 54, "lattice_thermal_diffusivity_mm2_per_s": 0.81, "isochoric_heat_capacity_MJ_per_m3_K": 1.58, "heat_carriers": {"median_free_path_nm": 27, "median_speed_km_per_s": 2.1, "median_lifetime_ps": 12, "percent_of_heat_capacity_that_carries_half_the_heat": 0.4}, "frequency_below_which_heat_is_carried_cm-1": {"50%": 30, "90%": 95}, "percent_of_heat_by_frequency_cm-1": {"0 to 20": 15, "20 to 40": 47, "40 to 60": 16, "60 to 80": 8, "80 to 100": 5, "100 to 120": 3, "120 to 140": 2, "140 to 160": 0, "over 160": 5}, "percent_of_heat_by_branch": {"1": 19, "2": 23, "3": 25, "4": 2, "5": 3, "6": 2, "7 to 60": 25}, "modes_that_carry_the_most_heat": [{"branch": 3, "at": "q = (1/5, 0, 0)", "equivalent_wavevectors": 2, "frequency_cm-1": 24, "speed_km_per_s": 3.8, "lifetime_ps": 57, "percent_of_heat": 6.8}, {"branch": 3, "at": "q = (0, 0, 1/5)", "equivalent_wavevectors": 2, "frequency_cm-1": 26, "speed_km_per_s": 4.0, "lifetime_ps": 41, "percent_of_heat": 5.7}, {"branch": 3, "at": "q = (0, 1/13, 0)", "equivalent_wavevectors": 2, "frequency_cm-1": 30, "speed_km_per_s": 4.2, "lifetime_ps": 22, "percent_of_heat": 4.0}, {"branch": 2, "at": "q = (1/5, 0, −1/5)", "equivalent_wavevectors": 2, "frequency_cm-1": 16, "speed_km_per_s": 2.3, "lifetime_ps": 73, "percent_of_heat": 3.4}, {"branch": 3, "at": "q = (1/5, 0, −1/5)", "equivalent_wavevectors": 2, "frequency_cm-1": 29, "speed_km_per_s": 4.0, "lifetime_ps": 24, "percent_of_heat": 3.3}, {"branch": 2, "at": "q = (1/5, 1/13, −1/5)", "equivalent_wavevectors": 4, "frequency_cm-1": 24, "speed_km_per_s": 2.4, "lifetime_ps": 29, "percent_of_heat": 2.5}, {"branch": 2, "at": "q = (0, 1/13, 1/5)", "equivalent_wavevectors": 4, "frequency_cm-1": 22, "speed_km_per_s": 2.4, "lifetime_ps": 26, "percent_of_heat": 2.2}, {"branch": 2, "at": "q = (0, 1/13, 0)", "equivalent_wavevectors": 2, "frequency_cm-1": 18, "speed_km_per_s": 2.6, "lifetime_ps": 30, "percent_of_heat": 2.1}], "heat_capacity_weighted_anharmonic_linewidth_percent_of_frequency": 4.5, "cubic_forces_at_classical_thermal_displacements_percent_of_harmonic": 19, "four_phonon_percent_of_heat_carrying_phonons_scattering": 9, "tunnelling_percent_of_conductivity": 17}, "ground_state": {"method": "r²SCAN+rVV10", "program": "dft", "energy_above_hull_meV_per_atom": 64, "magnetic_order": "none"}, "notes_on_the_results": {"notes": ["The direction of the lowest principal value lies 9° from the normal to b and c.", "The conductivity would be 9% higher without four-phonon scattering, and 1% lower in the relaxation-time approximation.", "Our own correction for the longest sound waves, which phono3py's mesh samples poorly, gives 15% of the conductivity.", "The grains' walls are taken to scatter every phonon. The conductivity in grains includes 0.22 W/(m K) of tunnelling, which was calculated again with the walls' scattering added to the modes' widths. The values by axis within one grain include tunnelling.", "Tunnelling isn't calculated again for the mean values without four-phonon scattering and with one isotope of each element, but is held at 0.22 W/(m K).", "By the fitted force constants, the lowest optical mode at Γ is 35 cm⁻¹, moving the atoms mostly along b, with 85% of its kinetic energy on Sn (49% on Sn2 and 26% on Sn3) and 15% on S; and the lowest mode of the waves that double the cell, at q = (0, 0, 1/2), is 28 cm⁻¹, moving the atoms mostly along a, with 62% of its kinetic energy on Sn (27% on Sn3 and 23% on Sn1), 27% on S and 11% on Ba. Under 40 cm⁻¹ the fit can be off by tens of cm⁻¹, and can hide a weak instability. A mode can be low because its atoms are heavy, so these shares needn't show which atom is held most loosely.", "At 300 K its phonons are strongly damped. Heat then also shifts their frequencies, which is left out, and can change the value by a third or more.", "A separate calculation of its harmonic spectrum, by frozen waves, found no imaginary mode at its own wavevectors.", "The remaining notes are on the crystal's structure and ground state.", "At its size, the gap in r²SCAN+rVV10 is typically 20 to 40% too narrow, by our tests, and can be under half the real one."]}, "run_times": {"this_property": ["Drawing of randomly displaced supercells: 2 s on 4 vCPUs (AMD EPYC).", "r²SCAN+rVV10 single point, 74 runs: from 14 s (60 atoms, 5 k-points) to 2.2 min (100 atoms, 2×2×2 k-mesh) on 16 vCPUs, summing to 40 min.", "r²SCAN DFPT permittivity and Born charges with their ground state (20 atoms, 48 k-points, further k-points of its own for the field's response): 57 s on 16 vCPUs (Intel Xeon).", "phono3py and FourPhonon, phonon Boltzmann transport with three-phonon scattering and randomly sampled four-phonon processes, after a fit of force constants to given forces (20 atoms, 325 three-phonon q-points): 7.0 min on 16 vCPUs (AMD EPYC).", "Together these used 13 vCPU-hours."]}}